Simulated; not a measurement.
{"formula": "Tb3InN", "space_group": "Pm-3m", "property": "Bader charges", "method": {"name": "r²SCAN, with Bader's analysis of the density", "program": "our DFT code", "known_error": "In our tests on ten compounds of lanthanides with 4f in the core, our DFT code's charge on the lanthanide was 0.03 to 0.08 e higher than VASP's, and no other element's differed by more."}, "notes": ["A Bader charge is not an oxidation state: in a salt it's usually smaller, and in an alloy it also counts how the atoms share the space.", "Our own script averages the atoms' charges, and gives any maximum of the density on a bond between two like atoms of a non-metal or metalloid to those atoms.", "Electrons between the atoms, as in an electride, count as an atom's unless the density has a maximum there.", "The remaining notes are on the crystal's structure and ground state.", "Tb is calculated as trivalent, with its 4f electrons held in the core, so their moment and levels are left out. Its PAW file is pslibrary's, regenerated with an added f projector that was set by agreement with VASP."], "structure": {"cell": {"a": 4.825}, "sites": [["Tb", "3c", 0, 0.5, 0.5], ["In", "1a", 0, 0, 0], ["N", "1b", 0.5, 0.5, 0.5]], "relaxed_in": "r²SCAN", "starting_structure": "a measured one from the Crystallography Open Database"}, "values": {"mean_charges_e": {"Tb": 1.37, "In": -2.12, "N": -1.97}, "mean_basin_volumes_Å3": {"Tb": 19.1, "In": 40.4, "N": 14.6}}, "ground_state": {"method": "r²SCAN", "program": "our DFT code", "energy_above_hull_meV_per_atom": 0, "magnetic_order_without_4f_moments": "none"}, "run_times": {"this_property": ["Our DFT code, r²SCAN single point with Bader charges (5 atoms, 864 k-points): 9 s on 4 vCPUs (AMD EPYC)."]}}